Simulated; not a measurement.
{"formula": "Sr3Ga4O9", "space_group": "P-1", "property": "point defect", "of": {"defect": "Cl on O's site", "site": ["O", "2i", 0.3016, 0.6359, 0.9123]}, "method": {"name": "HSE06 supercell at one k-point, with the atoms relaxed from where r²SCAN left them after a search in PBEsol, and corrected for its size, with r²SCAN's changes of energy in a larger supercell of 256 atoms", "program": "VASP 6.6.1, with our DFT code for the band gap and the permittivities, and pydefect 0.10.1 for the correction", "known_error": "Twenty donors' levels were 0.13 eV from measured ones on average, but the eight deeper than 0.1 eV were 0.3 off and the worst 1.2; those tests had no larger supercell and no relaxation in the hybrid."}, "notes": ["The remaining notes are on the crystal's structure and ground state.", "The gap in r²SCAN is typically 20 to 30% too narrow, by our tests."], "caution": "Some of these results are doubtful; see the notes after them.", "values": {"host_band_gap_eV": 4.69, "stable_charges": [1, -1], "transition_levels": [{"charges": "+1/-1", "above_valence_band_eV": 3.73, "below_conduction_band_eV": 0.96}]}, "structure": {"cell": {"a": 6.752, "b": 8.037, "c": 9.721, "alpha": 85.1, "beta": 72.56, "gamma": 74.36}, "sites": [["Sr", "2i", 0.0587, 0.0521, 0.1889], ["Sr", "2i", 0.1855, 0.5684, 0.177], ["Sr", "2i", 0.3132, 0.2148, 0.4605], ["Ga", "2i", 0.2511, 0.7496, 0.4434], ["Ga", "2i", 0.3355, 0.5515, 0.7336], ["Ga", "2i", 0.3906, 0.1709, 0.8006], ["Ga", "2i", 0.4388, 0.8055, 0.919], ["O", "2i", 0.0195, 0.8168, 0.3761], ["O", "2i", 0.206, 0.3734, 0.7632], ["O", "2i", 0.2171, 0.7409, 0.6383], ["O", "2i", 0.2425, 0.0155, 0.8984], ["O", "2i", 0.292, 0.2423, 0.2027], ["O", "2i", 0.3016, 0.6359, 0.9123], ["O", "2i", 0.377, 0.5223, 0.371], ["O", "2i", 0.4104, 0.801, 0.1143], ["O", "2i", 0.4368, 0.8973, 0.3849]], "relaxed_in": "r²SCAN", "starting_structure": "a calculated one from the Materials Project"}, "ground_state": {"method": "r²SCAN", "program": "our DFT code", "energy_above_hull_meV_per_atom": 0, "magnetic_order": "none"}, "notes_on_the_results": {"notes": ["Charges from +1 to −1 were calculated, in a supercell of 96 atoms whose images lie 11.8 Å apart. There, at one mean-value k-point, away from Γ, VASP relaxed 36 defect structures with PBEsol, and then, with r²SCAN, the best at each charge that the defect held. A relaxation stops, often at its first step in the second functional, once it is predicted to gain under 4 meV more in the first or 8 meV in the second, and that gain is counted. One that runs out of steps may have up to 50 meV left. The size correction (after Kumagai and Oba) uses a static permittivity of 8.3 to 10.1 by axis. Each of three sites of O had its own search through the charges. The numbers here are for the site O6, on which the defect costs least in r²SCAN, to within 0.05 eV, at a charge of −1. Of the nine sites that O has, only three were calculated.", "VASP then relaxed the perfect cell and four of the defect's structures in HSE06, on the same lattice. The perfect cell's atoms moved by up to 0.03 Å, which gained 0.06 eV, and the defect's structures were given the same moves beforehand. The valence-band top is the perfect cell's highest level, moved by r²SCAN's step from its k-point to the true top. The gap of 4.69 eV is HSE06's by our DFT code on r²SCAN's structure, plus the 0.05 eV by which relaxing widened it at the cell's k-point.", "With r²SCAN, VASP also relaxed the states that are stable or nearly so in a larger supercell, of 256 atoms whose images lie 15.7 Å apart, and corrected them likewise. That changed their energies by +0.01 eV at +1, +0.02 eV at 0 and 0.00 eV at −1. HSE06 wasn't run in that cell, and its energies at those charges are given the same changes.", "As the Fermi level rises through the gap, the defect's charge goes from +1 to −1. (+1/−1) lies 3.73 eV above the valence-band top and 0.96 eV below the conduction-band bottom. It takes more than one electron at once (negative U), and there the charge 0 lies 0.82 eV higher.", "Counting from the valence-band top, the study from r²SCAN's energies, in HSE06's gap of 4.64 eV on r²SCAN's structure, has (+1/−1) at 3.58 eV.", "At a charge of +1, it has 2 Ga at 2.34 to 2.80 Å and 2 Sr at 2.81 to 3.15 Å, where O had 2 Ga at 1.84 Å and 2 Sr at 2.52 to 3.31 Å, and lies 0.4 Å off the site, and one Ga atom has moved 1.1 Å away from the defect's site. At a charge of −1, it has 2 Ga at 2.78 to 2.89 Å, 3 Sr at 2.81 to 2.90 Å and 6 O at 2.85 to 3.38 Å, where O had 2 Ga at 1.84 Å, 1 Sr at 2.52 Å and 2 O at 2.90 to 2.95 Å (of which 1 Ga is now 3.46 Å away), and lies 2.2 Å off the site.", "The defect's own relaxation in HSE06 gained 0.03 eV at +1, 0.02 eV at 0 and 0.02 eV at −1.", "The levels on the other sites are only for information, and are from r²SCAN's energies in the first supercell, counted from HSE06's valence-band top. On O5 it costs 0.09 eV less in mid-gap, and has (+1/0) at 3.81 eV; (0/−1) unsettled at 4.47 eV. On O8 it costs 0.57 eV more in mid-gap, and has (+1/−1) at 4.21 eV.", "At a charge of −1 it has moved so far that it is really an interstitial beside a vacancy. Only the nearest neighbours are listed, so longer bonds may be left out. An element's sites are numbered in the order in which the structure lists them.", "HSE06 often makes so wide a gap too narrow, by a few tenths of an eV or, in the widest, by over 2 eV, so levels may lie further from one edge or both than is given, and one just inside the true gap may be missed."]}, "run_times": {"this_property": ["Our DFT code, r²SCAN single point (32 atoms, 24 k-points): 13 s on 4 vCPUs (Intel Xeon 6975P-C).", "Our DFT code, HSE06 single point with band energies (32 atoms, 12 k-points, bands at 7 k-points): 5.2 min on 16 vCPUs (AMD EPYC).", "Our DFT code, r²SCAN single point with band energies (32 atoms, 60 k-points, bands at 4 k-points): 36 s on 4 vCPUs (AMD EPYC 9R45).", "Our DFT code, r²SCAN DFPT Γ-point phonons, permittivity and Born charges with their ground state (32 atoms, 24 k-points, further k-points of its own for the field's response): 2.4 min on 16 vCPUs (AMD EPYC).", "pydefect, finite-size charge corrections, 48 runs: 1 to 4 s each on 4 vCPUs, summing to 1.9 min.", "Its runs, timed or not, include those on the perfect crystal, and the semilocal search for the defect's structures."]}}